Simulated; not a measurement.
{"formula": "ThTiSi3", "space_group": "P6_3/mmc", "property": "electric field gradients and quadrupole couplings", "method": {"name": "r²SCAN", "program": "dft", "known_error": "In our tests on 74 crystals, 83 quadrupole couplings of various elements lay typically 10% from the measured ones, and within 25% four times in five, though small ones can be far off."}, "notes": ["The gradients are for atoms at rest. Vzz is the tensor's principal value of largest size. A coupling is the size of eQVzz/h, for the isotope's tabulated quadrupole moment Q (Stone, IAEA, INDC(NDS)-0833, 2021).", "Spin–orbit coupling is left out, which can move the gradients at and beside Th. In our tests it moved some heavy elements' by next to nothing, and Bi's in Bi₂Se₃ by over half.", "We haven't compared a gradient at Th with measurement, so the known error doesn't cover it."], "caution": "Some of these results are doubtful; see the notes after them.", "structure": {"cell": {"a": 6.105, "c": 5.758}, "sites": [["Th", "2c", "1/3", "2/3", 0.25], ["Ti", "2a", 0, 0, 0], ["Si", "6h", 0.7976, 0.5952, 0.25]], "relaxed_in": "r²SCAN", "starting_structure": "a calculated one, made by putting other elements into a structure from the Materials Project or the Crystallography Open Database and relaxing it with the learned potential PET-OMat"}, "values": {"sites": {"Th": {"Vzz_1e21_V_per_m2": 1.43, "asymmetry": 0.0, "isotope": "229Th", "quadrupole_coupling_size_MHz": 108, "highest_NQR_line_MHz": 32.3}, "Ti": {"Vzz_1e21_V_per_m2": -2.73, "asymmetry": 0.0, "Vzz_axis": "along c (towards a neighbouring Ti)", "isotope": "49Ti", "quadrupole_coupling_size_MHz": 16.3, "highest_NQR_line_MHz": 3.49}, "Si": {"Vzz_1e21_V_per_m2": 1.06, "asymmetry": 0.03}}}, "ground_state": {"method": "r²SCAN", "program": "dft", "energy_above_hull_meV_per_atom": 0, "magnetic_order": "none"}, "notes_on_the_results": {"notes": ["At Th and Si, a coarser mesh of k-points may change the gradient by up to a quarter, or by 0.04 × 10²¹ V/m² where it is small."]}, "run_times": {"this_property": ["r²SCAN single point with electric field gradients (10 atoms, 14×14×14 k-mesh): 15 s on 16 vCPUs (Intel Xeon).", "r²SCAN single point with electric field gradients (10 atoms, 11×11×11 k-mesh): 25 s on 4 vCPUs (Intel Xeon).", "Together these used 5.7 vCPU-minutes."]}}